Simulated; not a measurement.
{"formula": "FeNi3", "space_group": "Pm-3m", "property": "electric field gradients and quadrupole couplings", "method": {"name": "r²SCAN", "program": "our DFT code", "known_error": "In our tests on 74 crystals, none a known magnet or with a U, 83 quadrupole couplings lay typically 10% from the measured ones, but small ones can be far off, and in four salts with nearly degenerate d orbitals Fe's Mössbauer splittings were mostly 1.6 to 3 times too large."}, "notes": ["The gradients are for atoms at rest. Vzz is the tensor's principal value of largest size. A coupling is the size of eQVzz/h, for the isotope's tabulated quadrupole moment Q (Stone, IAEA, INDC(NDS)-0833, 2021).", "The gradient at Ni is less sure than the known error says. In our repeats of gradients over 0.3 × 10²¹ V/m² that passed our other checks, our DFT code's and VASP's sizes differed by over a quarter at 17 of 48 sites of Ni and 12 of 44 of Ir, against 4% of all others.", "The gradients are those of the magnetic state, whose order, uneven filling of the orbitals or slight distortion can give a site a gradient or an asymmetry that the structure's symmetry forbids. Where it makes a site's atoms differ, the largest is given. An NQR line leaves out the hyperfine field of that order, which would split it.", "The remaining notes are on the crystal's structure and ground state.", "r²SCAN can give a metal moments that are too large, or that the real one lacks, and can choose the wrong order."], "structure": {"cell": {"a": 3.514}, "sites": [["Fe", "1a", 0, 0, 0], ["Ni", "3c", 0, 0.5, 0.5]], "relaxed_in": "r²SCAN", "starting_structure": "a measured one from the Crystallography Open Database"}, "values": {"sites": {"Fe": {"Vzz_1e21_V_per_m2": 0.0}, "Ni": {"Vzz_1e21_V_per_m2": 0.91, "asymmetry": 0.0, "Vzz_axis": "along ⟨100⟩", "isotope": "61Ni", "quadrupole_coupling_size_MHz": 3.55, "highest_NQR_line_MHz": 1.78}}}, "ground_state": {"method": "r²SCAN", "program": "our DFT code", "energy_above_hull_meV_per_atom": 0, "magnetic_order": "ferromagnetic"}, "notes_on_the_results": {"notes": ["By Löwdin's projections, Ni's d orbitals hold 8.81 electrons, and dxy + dx²−y² − (dxz + dyz)/2 − dz² is +0.04, with z along the axis of Vzz. These counts move charge from anions to cations, so they compare only between sites with like neighbours, and to about 0.03 electron. A positive imbalance makes Vzz more positive, but uneven p orbitals, which aren't counted, often outweigh it."]}, "run_times": {"this_property": ["Our DFT code, r²SCAN single point with electric field gradients (4 atoms, 24,334 k-points, spin-polarised): 39 s on 16 vCPUs (Intel Xeon).", "Our DFT code, r²SCAN single point with electric field gradients (4 atoms, 9,826 k-points, spin-polarised): 33 s on 4 vCPUs (AMD EPYC).", "Our DFT code, r²SCAN single point (4 atoms, 5,324 k-points, spin-polarised): 73 s on 4 vCPUs (AMD EPYC).", "Together these used 17 vCPU-minutes."]}}